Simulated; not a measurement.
{"fragment": "WO2F", "formula": "WO2F", "face": "W(110)", "about": "Part of a network of reactions for the thermal atomic layer deposition of W on itself. The slab was cut from the crystal at rev-vdW-DF2's lattice (a = 3.172 Å), and is 6.7 Å thick, with its lowest 50% of atoms held. In rev-vdW-DF2's tests of this slab with Cl, CO and an adatom, a finer k-mesh than the energies' moved an energy of adsorption by up to 0.04 eV (2.1%), a wider cell (where the site was the same) by 0.010 eV (0.5%), and more held layers by 0.02 eV (0.8%), where the percentages are of those energies' mean size.", "method": "Plane-wave PAW DFT. rev-vdW-DF2 made the structures and vibrations, from starts that learned potentials proposed, and r²SCAN+rVV10, optB88-vdW and RPBE are single points on those structures. optB88-vdW is close kin to rev-vdW-DF2, so their agreement shows little, and RPBE has no dispersion, so it binds large fragments too weakly. A star marks what is adsorbed. Each fragment is alone in its cell on a clean face, where a film that grows is crowded and rough. Energies are electronic, with no zero-point energy unless they say so. The slab is W64, with its lowest 32 atoms held, in a cell of 1.14 nm² by 22.5 Å, with a dipole correction. Its k-mesh is 3×3 for structures and 3×3 for energies, which are extrapolated from a Gaussian smearing of 0.2 eV. Each energy had a search for lower electronic states. rev-vdW-DF2's also tested for a magnet, and the other methods have spin only where it found one. Free molecules and solids were relaxed in rev-vdW-DF2 too, in cells and meshes of their own, and each method has one cutoff for them and the slab. Atoms count as bonded within 1.22 times the sum of their covalent radii plus 0.1 Å, and hollows of different stacking aren't told apart. Wavenumbers are with the slab held still, so by the reduced mass the stretch of a bond to one of its atoms is too low, by up to about half where that atom is much the lighter.", "search": "The learned potential PET-MAD relaxed 112 starts, which were made by docking it at random sites. It then tried 64 changes to the lowest. Another learned potential relaxed 144 more starts. DFT relaxed 5 of the proposed structures.", "known_errors": ["Against 9 binding energies of H, O and small molecules on Ru, Rh and Ir, derived from measurements, the mean absolute error was 0.33 eV (29% of the mean size) in rev-vdW-DF2, 0.49 (43%) in r²SCAN+rVV10, 0.33 (29%) in optB88-vdW and 0.29 (25%) in RPBE. In rev-vdW-DF2, all of them were too strong. RPBE's error is mostly that of NH₃ and two alkanes, which it binds too weakly or not at all. In rev-vdW-DF2, 7 differences between them of over 0.2 eV (0.61 on average) were 25% off, and 100% had the right sign. So rev-vdW-DF2 missed our pass mark (0.2 eV and 25%, with differences under 50% off and 85% right in sign). Trends between faces are barely tested. No measured case had a halogen, a precursor or a large ligand, or was on Mo or a compound.", "In all 26 whole reactions that were checked against tabulated enthalpies (of metal halides, carbonyls and RuO₄), all four methods put the way from the gaseous precursor to the film too far uphill, by a mean 1.6 to 1.9 eV a molecule (47% to 57% of the mean size). Their spread doesn't show this error, and how it's shared among the steps is unknown.", "A random 75 early fragments were searched again, about three times as hard and from another seed. In rev-vdW-DF2 that found a state over 0.1 eV lower (3% of a mean formation energy) in 6 of them, by at most 0.8 eV. The larger ones among them had had about 50 to 65 starts on PET-MAD, where later ones have 112."], "first_starts_that_became_something_else_on_PET-MAD": {"WO2* + F*": 7, "WOF* + O*": 2}, "adsorption_energy_eV": {"reaction": "WO2F(g) → WO2F*", "unpaired_electrons_in_the_gas": 1, "rev-vdW-DF2": -5.22, "r²SCAN+rVV10": -5.67, "optB88-vdW": -5.16, "RPBE": -3.9, "range": "1.77 eV, 35% of their mean size (0.51 eV without RPBE)", "signs": "agree"}, "formation_energy_eV": {"reaction": "W(solid) + HF(g) + 2 H2O(g) → WO2F* + 2.5 H2(g)", "rev-vdW-DF2": -3.44, "r²SCAN+rVV10": -3.65, "optB88-vdW": -3.74, "RPBE": -2.57, "range": "1.17 eV, 35% of their mean size (0.30 eV without RPBE)", "signs": "agree"}, "desorption": {"about": "Whole, by detailed balance with an ideal gas, assuming that every collision sticks with no barrier, on 15 sites a nm². It may react sooner. The adsorbate's atoms vibrate harmonically on a rigid slab, with imaginary modes and those under 50 cm⁻¹ raised to that, which understates the entropy of what is loosely bound.", "°C": [200, 300, 400], "rev-vdW-DF2_zero_point_change_on_adsorbing_eV": 0.02, "free_energy_of_adsorption_at_10_Pa_eV": {"rev-vdW-DF2": [-3.76, -3.46, -3.17], "r²SCAN+rVV10": [-4.21, -3.91, -3.62], "optB88-vdW": [-3.7, -3.4, -3.11], "RPBE": [-2.44, -2.14, -1.85]}, "log10_rate_constant_per_s": {"rev-vdW-DF2": [-36.3, -26.8, -20.1], "r²SCAN+rVV10": [-41.1, -30.7, -23.5], "optB88-vdW": [-35.7, -26.2, -19.6], "RPBE": [-22.2, -15.1, -10.2], "range": [18.9, 15.6, 13.3], "range_without_RPBE": [5.4, 4.5, 3.9]}}, "in_rev-vdW-DF2": {"bonded": "W to 4 W; O to 1 W; O to 3 W", "bonds_to_the_slab_Å": {"W1–W(s)": [2.6, 2.61, 2.88, 3.09], "O3–W(s)": [2.05], "O4–W(s)": [2.11, 2.14, 2.17]}, "own_bonds_Å": {"W1–F2": 1.9, "W1–O3": 1.82, "W1–O4": 2.25}, "bader_charge_e": -1.44, "bader_charges_e": {"W1": 1.35, "F2": -0.64, "O3": -1.01, "O4": -1.14}, "work_function_eV": {"clean": 5.02, "with_it": 5.34}, "d_band_centre_of_the_bonded_atoms_when_clean_eV": 0.0, "largest_move_of_a_slab_atom_Å": 0.21, "wavenumbers_cm-1": "74 94 111 138 161 223 279 352 397 464 612 723", "poses_and_their_eV_above_it_on_the_structures_mesh": [["W to 4 W; O to 1 W; O to 3 W", 0.0], ["W to 3 W; O to 1 W (×2)", 0.05], ["W to 4 W; O to 2 W; O to 1 W", 0.07], ["W to 4 W; O to 1 W; O to 2 W", 0.07], ["W to 3 W; O to 1 W (×2)", 0.11]], "structure_Å": "W1 0.00 0.00 2.04; F2 -1.07 0.43 3.54; O3 1.41 -1.13 2.21; O4 -0.51 2.08 1.35; W(s) 1.75 -1.36 0.20; W(s) 0.89 1.27 -0.05; W(s) -1.06 -1.30 0.04; W(s) -1.99 1.30 0.07; W(s) -0.16 3.82 0.09"}, "run_times": ["a search for a fragment's poses with the learned potential PET-MAD (68 atoms): 251 s on 16 vCPUs (AMD EPYC).", "relaxations with a learned potential, and not DFT (68 atoms): 15 s on one shared H100.", "rev-vdW-DF2 relaxation of a slab, 6 runs (64 to 68 atoms): 78 to 286 s each on 16 vCPUs (AMD EPYC, Intel Xeon).", "rev-vdW-DF2 single point on a slab, with a search for lower electronic states, 4 runs (64 to 68 atoms): 35 to 810 s each on 16 vCPUs (AMD EPYC, Intel Xeon).", "r²SCAN+rVV10 single point on a slab, with a search for lower electronic states, 2 runs (64 to 68 atoms): 135 to 196 s each on 16 vCPUs (AMD EPYC, Intel Xeon).", "optB88-vdW single point on a slab, with a search for lower electronic states, 2 runs (64 to 68 atoms): 48 to 75 s each on 16 vCPUs (AMD EPYC).", "RPBE single point on a slab, with a search for lower electronic states, 2 runs (64 to 68 atoms): 36 to 54 s each on 16 vCPUs (AMD EPYC).", "rev-vdW-DF2 force constants of an adsorbate by finite differences in the DFT code (68 atoms): 755 s on 16 vCPUs (AMD EPYC)."]}